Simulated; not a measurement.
{"series": "The ions of Mo(C2H4)(CO)ₙ, in the gas", "what_changes": "the number of CO ligands, n", "about": "These values are gathered from the members' own records, and the series may have further members that aren't given here. A pair of members is compared in the methods that have both. The methods disagree on it if two put it in opposite orders, each by more than any stated margin, and it's otherwise too close to tell if one is within that margin. Signs are counted likewise. A percentage is null where the mean size is within the margin. Agreement between methods doesn't show that they're right.", "quantities": [{"quantity": "the vertical ionisation energy, in eV", "methods_and_checks": ["Single points in PySCF, in a triple-zeta basis with diffuse functions (quadruple zeta for CCSD(T)), on ωB97X-D3(BJ) structures, with a shared spin–orbit shift and, unless the value is vertical, zero-point energy. A member may never have been made. The check that follows covers only the members that are marked as within it. On 24 measured vertical ionisation energies of transition metals' compounds (d⁰ and d¹⁰ halides and oxides, metallocenes and two carbonyls), ωB97M-V is off by a mean of 0.22 eV (2.3%), which passes the limit of 5% that was set beforehand, as do its trends."], "members": [{"member": "Mo(C2H4)", "ωB97M-V": 6.78, "PBE0-D3(BJ)": 7.04, "r²SCAN-D4": 7.23, "B2GP-PLYP-D3(BJ)": 6.92, "CCSD(T)": 7.02}, {"member": "Mo(C2H4)(CO)", "note": "The methods disagree on the spin of Mo(C2H4)(CO): the singlet is lower in B2GP-PLYP-D3(BJ), by up to 0.19 eV. The relaxed Mo(C2H4)(CO) is taken as the quintet in every method.", "ωB97M-V": 6.79, "PBE0-D3(BJ)": 7.14, "r²SCAN-D4": 7.38, "B2GP-PLYP-D3(BJ)": 6.97, "CCSD(T)": 7.08}, {"member": "Mo(C2H4)(CO)2", "ωB97M-V": 7.34, "PBE0-D3(BJ)": 7.44, "r²SCAN-D4": 7.46, "B2GP-PLYP-D3(BJ)": 7.61, "CCSD(T)": 7.51}, {"member": "Mo(C2H4)(CO)3", "ωB97M-V": 7.62, "PBE0-D3(BJ)": 7.84, "r²SCAN-D4": 7.91, "B2GP-PLYP-D3(BJ)": 7.98, "CCSD(T)": 7.83}, {"member": "Mo(C2H4)(CO)4", "ωB97M-V": 7.76, "PBE0-D3(BJ)": 7.99, "r²SCAN-D4": 8.09, "B2GP-PLYP-D3(BJ)": 8.11}, {"member": "Mo(C2H4)(CO)5", "ωB97M-V": 7.79, "PBE0-D3(BJ)": 8.08, "r²SCAN-D4": 8.2, "B2GP-PLYP-D3(BJ)": 8.17}], "agreement": {"margin": 0.05, "all methods": {"on_each_member's_sign": {"agree": 6, "disagree": 0}, "on_each_pair's_order": {"agree": 13, "disagree": 0, "too_close_to_tell": 2}}, "PBE0-D3(BJ) against ωB97M-V": {"on_each_member's_sign": {"agree": 6, "disagree": 0}, "on_each_pair's_order": {"agree": 13, "disagree": 0, "too_close_to_tell": 2}, "mean_difference": 0.242, "mean_absolute_difference_as_percent_of_the_mean_size": 3.3, "mean_absolute_difference_in_changes_between_members_as_percent_of_their_mean_size": 18.1}, "r²SCAN-D4 against ωB97M-V": {"on_each_member's_sign": {"agree": 6, "disagree": 0}, "on_each_pair's_order": {"agree": 13, "disagree": 0, "too_close_to_tell": 2}, "mean_difference": 0.365, "mean_absolute_difference_as_percent_of_the_mean_size": 5.0, "mean_absolute_difference_in_changes_between_members_as_percent_of_their_mean_size": 35.3}, "B2GP-PLYP-D3(BJ) against ωB97M-V": {"on_each_member's_sign": {"agree": 6, "disagree": 0}, "on_each_pair's_order": {"agree": 13, "disagree": 0, "too_close_to_tell": 2}, "mean_difference": 0.28, "mean_absolute_difference_as_percent_of_the_mean_size": 3.8, "mean_absolute_difference_in_changes_between_members_as_percent_of_their_mean_size": 22.1}, "CCSD(T) against ωB97M-V": {"on_each_member's_sign": {"agree": 4, "disagree": 0}, "on_each_pair's_order": {"agree": 5, "disagree": 0, "too_close_to_tell": 1}, "mean_difference": 0.227, "mean_absolute_difference_as_percent_of_the_mean_size": 3.2, "mean_absolute_difference_in_changes_between_members_as_percent_of_their_mean_size": 12.7}}}, {"quantity": "the adiabatic ionisation energy, in eV", "methods_and_checks": ["Single points in PySCF, in a triple-zeta basis with diffuse functions (quadruple zeta for CCSD(T)), on ωB97X-D3(BJ) structures, with a shared spin–orbit shift and, unless the value is vertical, zero-point energy. A member may never have been made. Each ion has the lowest form that any start reached. Other isomers weren't searched for, and may lie lower. The check that follows covers only the members that are marked as within it. On 23 measured adiabatic ionisation energies of transition metals' compounds (small oxides, carbonyls, Cp compounds and three monofluorides), ωB97M-V is off by a mean of 0.22 eV (2.9%), which passes the limit of 5% that was set beforehand, as do its trends."], "members": [{"member": "Mo(C2H4)", "ωB97M-V": 6.26, "PBE0-D3(BJ)": 6.53, "r²SCAN-D4": 6.68, "B2GP-PLYP-D3(BJ)": 6.4, "CCSD(T)": 6.43}, {"member": "Mo(C2H4)(CO)", "note": "The methods disagree on the spin of Mo(C2H4)(CO): the singlet is lower in B2GP-PLYP-D3(BJ), by up to 0.19 eV. The relaxed Mo(C2H4)(CO) is taken as the quintet in every method. The methods disagree on the spin of Mo(C2H4)(CO)⁺: the quartet is lower in PBE0-D3(BJ) and r²SCAN-D4, by up to 0.10 eV. The relaxed Mo(C2H4)(CO)⁺ is taken as the sextet in every method.", "ωB97M-V": 6.26, "PBE0-D3(BJ)": 6.62, "r²SCAN-D4": 6.8, "B2GP-PLYP-D3(BJ)": 6.4, "CCSD(T)": 6.36}, {"member": "Mo(C2H4)(CO)2", "note": "The quartet of Mo(C2H4)(CO)2⁺ lies too close to its doublet to be sure of its spin.", "ωB97M-V": 6.99, "PBE0-D3(BJ)": 7.22, "r²SCAN-D4": 7.3, "B2GP-PLYP-D3(BJ)": 7.41, "CCSD(T)": 7.29}, {"member": "Mo(C2H4)(CO)3", "ωB97M-V": 7.25, "PBE0-D3(BJ)": 7.61, "r²SCAN-D4": 7.75, "B2GP-PLYP-D3(BJ)": 7.74, "CCSD(T)": 7.57}, {"member": "Mo(C2H4)(CO)4", "note": "ωB97M-V lies 0.37 eV outside the other functionals' range for this value, so the main value is unsure. In smaller compounds of transition metals where it did so, CCSD(T) usually lay towards the others.", "ωB97M-V": 7.42, "PBE0-D3(BJ)": 7.79, "r²SCAN-D4": 7.94, "B2GP-PLYP-D3(BJ)": 7.92}, {"member": "Mo(C2H4)(CO)5", "note": "ωB97M-V lies 0.41 eV outside the other functionals' range for this value, so the main value is unsure. In smaller compounds of transition metals where it did so, CCSD(T) usually lay towards the others.", "ωB97M-V": 7.45, "PBE0-D3(BJ)": 7.87, "r²SCAN-D4": 8.03, "B2GP-PLYP-D3(BJ)": 7.97}], "agreement": {"margin": 0.05, "all methods": {"on_each_member's_sign": {"agree": 6, "disagree": 0}, "on_each_pair's_order": {"agree": 13, "disagree": 1, "too_close_to_tell": 1}}, "PBE0-D3(BJ) against ωB97M-V": {"on_each_member's_sign": {"agree": 6, "disagree": 0}, "on_each_pair's_order": {"agree": 13, "disagree": 0, "too_close_to_tell": 2}, "mean_difference": 0.335, "mean_absolute_difference_as_percent_of_the_mean_size": 4.8, "mean_absolute_difference_in_changes_between_members_as_percent_of_their_mean_size": 12.9}, "r²SCAN-D4 against ωB97M-V": {"on_each_member's_sign": {"agree": 6, "disagree": 0}, "on_each_pair's_order": {"agree": 13, "disagree": 0, "too_close_to_tell": 2}, "mean_difference": 0.478, "mean_absolute_difference_as_percent_of_the_mean_size": 6.9, "mean_absolute_difference_in_changes_between_members_as_percent_of_their_mean_size": 17.9}, "B2GP-PLYP-D3(BJ) against ωB97M-V": {"on_each_member's_sign": {"agree": 6, "disagree": 0}, "on_each_pair's_order": {"agree": 13, "disagree": 0, "too_close_to_tell": 2}, "mean_difference": 0.368, "mean_absolute_difference_as_percent_of_the_mean_size": 5.3, "mean_absolute_difference_in_changes_between_members_as_percent_of_their_mean_size": 31.5}, "CCSD(T) against ωB97M-V": {"on_each_member's_sign": {"agree": 4, "disagree": 0}, "on_each_pair's_order": {"agree": 5, "disagree": 0, "too_close_to_tell": 1}, "mean_difference": 0.223, "mean_absolute_difference_as_percent_of_the_mean_size": 3.3, "mean_absolute_difference_in_changes_between_members_as_percent_of_their_mean_size": 21.4}}}, {"quantity": "the adiabatic electron affinity, in eV", "methods_and_checks": ["Single points in PySCF, in a triple-zeta basis with diffuse functions (quadruple zeta for CCSD(T)), on ωB97X-D3(BJ) structures, with a shared spin–orbit shift and, unless the value is vertical, zero-point energy. A member may never have been made. Each ion has the lowest form that any start reached. Other isomers weren't searched for, and may lie lower. The check that follows covers only the members that are marked as within it. On 36 measured adiabatic electron affinities of transition metals' compounds (mostly oxides and carbonyls, with only two halides), ωB97M-V is off by a mean of 0.20 eV (9.8%), which passes the limit of 12% that was set beforehand, as do its trends."], "members": [{"member": "Mo(C2H4)", "note": "The methods disagree on the spin of Mo(C2H4)⁻: the sextet is lower in PBE0-D3(BJ) and r²SCAN-D4, by up to 0.07 eV. The relaxed Mo(C2H4)⁻ is taken as the quartet in every method. In ωB97M-V, Mo(C2H4)⁻ is a mixture of spins (⟨S²⟩ is 4.38, against 3.75 for a pure quartet), and no energy is corrected for that.", "ωB97M-V": 0.55, "PBE0-D3(BJ)": 0.41, "r²SCAN-D4": 0.41, "B2GP-PLYP-D3(BJ)": 0.45, "CCSD(T)": 0.62}, {"member": "Mo(C2H4)(CO)", "note": "The methods disagree on the spin of Mo(C2H4)(CO): the singlet is lower in B2GP-PLYP-D3(BJ), by up to 0.19 eV. The relaxed Mo(C2H4)(CO) is taken as the quintet in every method. The methods disagree on the spin of Mo(C2H4)(CO)⁻: the sextet is lower in ωB97M-V, by up to 0.02 eV. The relaxed Mo(C2H4)(CO)⁻ is taken as the doublet in every method. Its own record has more doubts.", "ωB97M-V": 0.71, "PBE0-D3(BJ)": 0.77, "r²SCAN-D4": 0.86, "B2GP-PLYP-D3(BJ)": 1.12, "CCSD(T)": 1.06}, {"member": "Mo(C2H4)(CO)2", "ωB97M-V": 0.97, "PBE0-D3(BJ)": 1.06, "r²SCAN-D4": 1.16, "B2GP-PLYP-D3(BJ)": 1.08, "CCSD(T)": 1.11}, {"member": "Mo(C2H4)(CO)3", "ωB97M-V": 1.45, "PBE0-D3(BJ)": 1.61, "r²SCAN-D4": 1.71, "B2GP-PLYP-D3(BJ)": 1.59, "CCSD(T)": 1.6}, {"member": "Mo(C2H4)(CO)4", "ωB97M-V": 1.45, "PBE0-D3(BJ)": 1.64, "r²SCAN-D4": 1.78, "B2GP-PLYP-D3(BJ)": 1.63}, {"member": "Mo(C2H4)(CO)5", "note": "Mo(C2H4)(CO)5⁻ has 2 stretched or broken Mo–C bonds (3.69, 4.65 Å). Without the long bonds, its pieces are C5MoO5 (Hirshfeld charge -0.95) and C2H4 (Hirshfeld charge -0.05). So this value isn't comparable with an intact ion's.", "ωB97M-V": 0.62, "PBE0-D3(BJ)": 0.89, "r²SCAN-D4": 1.03, "B2GP-PLYP-D3(BJ)": 0.77}], "agreement": {"margin": 0.05, "all methods": {"on_each_member's_sign": {"agree": 6, "disagree": 0}, "on_each_pair's_order": {"agree": 12, "disagree": 1, "too_close_to_tell": 2}}, "PBE0-D3(BJ) against ωB97M-V": {"on_each_member's_sign": {"agree": 6, "disagree": 0}, "on_each_pair's_order": {"agree": 13, "disagree": 1, "too_close_to_tell": 1}, "mean_difference": 0.105, "mean_absolute_difference_as_percent_of_the_mean_size": 15.8, "mean_absolute_difference_in_changes_between_members_as_percent_of_their_mean_size": 34.6}, "r²SCAN-D4 against ωB97M-V": {"on_each_member's_sign": {"agree": 6, "disagree": 0}, "on_each_pair's_order": {"agree": 13, "disagree": 1, "too_close_to_tell": 1}, "mean_difference": 0.2, "mean_absolute_difference_as_percent_of_the_mean_size": 25.7, "mean_absolute_difference_in_changes_between_members_as_percent_of_their_mean_size": 46.3}, "B2GP-PLYP-D3(BJ) against ωB97M-V": {"on_each_member's_sign": {"agree": 6, "disagree": 0}, "on_each_pair's_order": {"agree": 13, "disagree": 0, "too_close_to_tell": 2}, "mean_difference": 0.148, "mean_absolute_difference_as_percent_of_the_mean_size": 19.0, "mean_absolute_difference_in_changes_between_members_as_percent_of_their_mean_size": 38.2}, "CCSD(T) against ωB97M-V": {"on_each_member's_sign": {"agree": 4, "disagree": 0}, "on_each_pair's_order": {"agree": 5, "disagree": 0, "too_close_to_tell": 1}, "mean_difference": 0.178, "mean_absolute_difference_as_percent_of_the_mean_size": 19.3, "mean_absolute_difference_in_changes_between_members_as_percent_of_their_mean_size": 28.7}}}, {"quantity": "the peak of the total cross section for ionisation by electrons, in Å²", "methods_and_checks": ["The binary-encounter-Bethe (BEB) model, on PySCF's Hartree–Fock orbitals with its threshold moved to DFT's ionisation energy, or on G₀W₀'s levels from ωB97X-D3(BJ). Both have core potentials beyond Ne. On 1 measured peak cross section of a transition metal's compound, BEB on Hartree–Fock's levels is off by 0.30 Å² (2.0%), but that is too few to judge."], "members": [{"member": "Mo(C2H4)", "BEB on Hartree–Fock's levels": 12.3, "BEB on G₀W₀'s levels": 14.4}, {"member": "Mo(C2H4)(CO)", "note": "The methods disagree on the spin of Mo(C2H4)(CO): the singlet is lower in B2GP-PLYP-D3(BJ), by up to 0.19 eV. The relaxed Mo(C2H4)(CO) is taken as the quintet in every method.", "BEB on Hartree–Fock's levels": 14.1, "BEB on G₀W₀'s levels": 16.6}, {"member": "Mo(C2H4)(CO)2", "BEB on Hartree–Fock's levels": 17.0, "BEB on G₀W₀'s levels": 19.5}, {"member": "Mo(C2H4)(CO)3", "BEB on Hartree–Fock's levels": 18.6, "BEB on G₀W₀'s levels": 21.6}, {"member": "Mo(C2H4)(CO)4", "BEB on Hartree–Fock's levels": 20.5, "BEB on G₀W₀'s levels": 24.0}, {"member": "Mo(C2H4)(CO)5", "BEB on Hartree–Fock's levels": 22.7, "BEB on G₀W₀'s levels": 26.8}], "agreement": {"BEB on G₀W₀'s levels against BEB on Hartree–Fock's levels": {"on_each_member's_sign": {"agree": 6, "disagree": 0}, "on_each_pair's_order": {"agree": 15, "disagree": 0}, "mean_difference": 2.95, "mean_absolute_difference_as_percent_of_the_mean_size": 16.8, "mean_absolute_difference_in_changes_between_members_as_percent_of_their_mean_size": 18.5}}}, {"quantity": "the mean static electronic polarisability, in Å³", "methods_and_checks": ["ωB97M-V without its VV10 term, in PySCF, with all electrons in x2c-TZVPPall and diffuse functions. The polarisability is the electronic part alone, from the dipole in small static fields. The check that follows covers only the members that are marked as within it. On 16 measured polarisabilities (of hydrides, halides, three metallocenes and OsO4), ωB97M-V is off by a mean of 0.31 Å³ (3.6%), which passes the limit of 6% that was set beforehand, as do its trends."], "members": [{"member": "Mo(C2H4)", "ωB97M-V": 12.8}, {"member": "Mo(C2H4)(CO)", "note": "The methods disagree on the spin of Mo(C2H4)(CO): the singlet is lower in B2GP-PLYP-D3(BJ), by up to 0.19 eV. The relaxed Mo(C2H4)(CO) is taken as the quintet in every method.", "ωB97M-V": 16.2}, {"member": "Mo(C2H4)(CO)2", "ωB97M-V": 14.8}, {"member": "Mo(C2H4)(CO)3", "ωB97M-V": 17.7}, {"member": "Mo(C2H4)(CO)4", "ωB97M-V": 20.0}, {"member": "Mo(C2H4)(CO)5", "ωB97M-V": 22.2}]}]}